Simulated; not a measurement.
{"formula": "V3Co7", "space_group": "C2/m", "property": "magnetocrystalline anisotropy and orbital moments", "method": {"name": "r²SCAN with spin–orbit coupling, in the projected form, by second variation, summed by tetrahedra, without the spins' canting", "program": "dft", "known_error": "On 20 ferromagnetic metals in our tests, given their measured structures and orders, it had the measured easy direction for 16 and the anisotropy constant within a factor of two for 10, but another order can reverse its sign. r²SCAN has no unique form for spins that can tilt. On 60 random magnets with small cells, in the DFT code but with smearing, older PAW data and coarser k-meshes, the spin–orbit part in its multicollinear form, which we trust less, differed from the projected form's by a median of 21%, and had the other sign for 6."}, "notes": ["The anisotropy is for 0 K, and includes the dipolar energy. We haven't tested the orbital moments against measurements.", "The remaining notes are on the crystal's structure and ground state.", "r²SCAN puts the magnetic metals Cr, Fe and Co too low in energy beside many of their compounds, so one that has been made can seem unstable, most of all where that element is among its competing phases.", "r²SCAN can give a metal moments that are too large, or that the real one lacks, and can choose the wrong order."], "caution": "Some of these results are doubtful; see the notes after them.", "values": {"anisotropy_constant_MJ_per_m3": 0.014, "anisotropy_energy_meV_per_magnetic_atom": 0.001, "hard_axis": "[0.43 0 1]", "direction_is_clear_of_the_k_point_error": false, "spin_magnetisation_T": 0.35, "orbital_moments_μB": {"spins along [1 0 −3]": {"V1": -0.013, "V2": -0.013, "Co1": 0.013, "Co2": 0.036, "Co3": 0.033, "Co4": 0.052}, "spins along b": {"V1": -0.01, "V2": -0.012, "Co1": 0.016, "Co2": 0.036, "Co3": 0.032, "Co4": 0.053}}}, "structure": {"cell": {"a": 12.778, "b": 3.567, "c": 4.946, "beta": 103.56}, "sites": [["V", "2a", 0, 0, 0], ["V", "4i", 0.1925, 0, 0.6184], ["Co", "2c", 0, 0, 0.5], ["Co", "4i", 0.2025, 0, 0.1136], ["Co", "4i", 0.4005, 0, 0.6918], ["Co", "4i", 0.4005, 0, 0.1933]], "relaxed_in": "r²SCAN", "starting_structure": "a calculated one from the Alexandria database"}, "ground_state": {"method": "r²SCAN", "program": "dft", "energy_above_hull_meV_per_atom": 83, "magnetic_order": "ferrimagnetic", "kind_of_order_is_decided_in_this_method": false}, "notes_on_the_results": {"notes": ["In the calculated order, spins are opposed in all of the Co1–V2 pairs at 2.39 Å and in all of the Co2–V2 pairs at 2.43 Å. An element's sites are numbered as they come in the structure. The real crystal's pattern can be another.", "Spin–orbit coupling is added to the collinear state by second variation. In r²SCAN the spin moments within atomic spheres are V1 −0.79, V2 −0.72, Co1 0.44, Co2 0.94, Co3 0.81, Co4 1.29 μB. The magnetic atoms are taken to be those of V1, V2, Co1, Co2, Co3 and Co4.", "The easiest direction comes out as [1 0 −3]. Spins along b cost 0.0010 meV per magnetic atom more, and along [0.43 0 1], the hardest, 0.0360. The barrier between the first two is K = 0.014 MJ/m³, to within about 0.011 from the k-points and how they are summed. K is too near its error, so which direction is easier isn't settled.", "In meV per magnetic atom, the energy along b less that along [1 0 −3] is made of −0.0018 from spin–orbit coupling in second variation with smearing, +0.0015 from removing the smearing and +0.0012 from the dipolar fields between the atoms (without a sample's shape). Half the change in each element's spin–orbit energy is V +0.0002, Co −0.0022. That splits what two elements cause together equally between them, and would add up to the first part if second order were exact. The shares leave out what removing the smearing adds, so they are at best a rough guide to which element causes the anisotropy.", "Orbital moments are means over a site's atoms, projected on orthogonalised (Löwdin) atomic orbitals, in second variation, and positive where parallel to the atom's spin.", "The anisotropy field 2|K|/M would be 0.101 T and the hardness 0.38, but no field, magnetic hardness or energy product is given as a value, since K's sign isn't settled.", "The dipolar part is summed over the spin density of the run without spin–orbit coupling. It leaves out each atom's field on itself, taking an atom to be all the points that lie nearest to it. With touching spheres as the atoms, it would be +0.0013 meV per magnetic atom, in place of +0.0012.", "In its projected form, r²SCAN sees the spin density only along the direction that is being tested, so a tilt of the spins away from that direction has no exchange field. Symmetry lets the spins cant when they lie along some of these directions. The projected form leaves out the energy of that canting, which can exceed the whole anisotropy, and reverse its sign.", "The finest k-mesh has 3,240 points. The directions' energies are summed on it by tetrahedra, which have no smearing but converge more slowly with the k-mesh. The density, the spin and orbital moments and the elements' shares have a Gaussian smearing of 0.1 eV. The PAW data and the cutoff, of 561 eV, are the defaults of the DFT code.", "The remaining notes are on the crystal's structure and ground state.", "The magnetic order is undecided, since the lowest states are too close to rank with confidence."]}, "run_times": {"this_property": ["r²SCAN single point (10 atoms, 405 k-points, spin-polarised): 31 s on 8 vCPUs (Intel Xeon).", "NumPy and SciPy, dipolar sum over the spin density: 3 s on 8 vCPUs (Intel Xeon).", "r²SCAN single point with force-theorem magnetic anisotropy, continued from the converged state (10 atoms, 405 k-points, 3,240-point k-mesh for the non-self-consistent bands, spin-polarised): 4.1 min on 8 vCPUs (Intel Xeon).", "Together these used 37 vCPU-minutes."]}}